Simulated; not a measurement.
{"formula": "Mn2Ni9Ga", "space_group": "P4/mmm", "property": "relaxed structure and formation energy", "method": {"name": "r²SCAN", "program": "dft", "known_error": "On magnetic metals in our tests, it missed measured formation enthalpies by 0.08 eV per atom and volumes by 2% on average. Its competing phases and elements may have used any of our builds. Put on one zero, their energies agreed within 0.13 meV per atom in nine of ten, but about one magnetic run in fifty ended in another state."}, "notes": ["A learned potential took the relaxation's first steps, and DFT finished it. No distortion of lower symmetry was looked for, except any that an order of spins or orbitals brings, so the crystal may be unstable against one.", "The hull is built from a list of measured and predicted phases of these elements, in the same method. Most of those were relaxed by a learned potential and then loosely by DFT, which in a few left the potential's cell as it was.", "In our tests the cohesive energies of 22 transition metals missed by 0.4 eV per atom on average, and a compound carries its elements' errors in proportion.", "The states at the Fermi level are averaged over about 0.1 eV.", "A label such as Ni1 counts that element's sites, in the structure's order.", "The formation energy is relative to antiferromagnetic δ-Mn (lower in r²SCAN than its usual form), ferromagnetic fcc Ni and α-Ga.", "Our list of phases has no other structure of this formula, so none was compared.", "r²SCAN can give a metal moments that are too large, or that the real one lacks, and can choose the wrong order."], "values": {"formation_energy_eV_per_atom": -0.225, "energy_above_hull_meV_per_atom": 3, "cohesive_energy_eV_per_atom": 4.49, "band_gap_eV": 0.0, "states_at_fermi_level_per_eV_per_atom": 0.52, "unenhanced_sommerfeld_coefficient_mJ_per_K2_per_mol_of_atoms": 1.22, "density_g_per_cm3": 8.8, "volume_Å3_per_atom": 11.12, "magnetic_order": "ferromagnetic", "kind_of_order_is_decided_in_this_method": true, "net_moment_μB_per_formula_unit": 11.97, "dimensions_of_bonding": 3, "is_polar": false, "nearest_neighbours_Å": {"Ni–Ga": 2.49, "Ni–Ni": 2.49, "Mn–Ni": 2.51}, "neighbours": {"Mn": "12 Ni at 2.51 Å [cuboctahedron]", "Ni1": "8 Ni at 2.49 Å and 4 Ga at 2.51 Å [cuboctahedron]", "Ni2": "4 Mn at 2.51 Å and 8 Ni at 2.51 Å [cuboctahedron]", "Ni3": "8 Ni (4 at 2.50 and 4 at 2.51 Å) and 4 Mn at 2.51 Å [cuboctahedron]", "Ni4": "8 Ni (2 at 2.49, 2 at 2.50 and 4 at 2.51 Å), 2 Ga at 2.49 Å and 2 Mn at 2.51 Å [cuboctahedron]", "Ga": "12 Ni (8 at 2.49 and 4 at 2.51 Å) [cuboctahedron]"}, "shortest_distances_of_other_pairs_Å": {"Mn–Ga": 3.52, "Mn–Mn": 3.54, "Ga–Ga": 3.55}, "lowest_mixture_of_other_formulas": [{"formula": "MnNi3", "space_group": "Pm-3m", "share_of_atoms": 0.667, "formation_energy_eV_per_atom": -0.203, "structure_is_from": "the Materials Project"}, {"formula": "Ni3Ga", "space_group": "Pm-3m", "share_of_atoms": 0.333, "formation_energy_eV_per_atom": -0.278, "structure_is_from": "the Materials Project"}], "energy_above_that_mixture_meV_per_atom": 3}, "structure": {"cell": {"a": 3.553, "c": 10.573}, "sites": [["Mn", "2g", 0, 0, 0.3326], ["Ni", "1c", 0.5, 0.5, 0], ["Ni", "2e", 0, 0.5, 0.5], ["Ni", "2h", 0.5, 0.5, 0.332], ["Ni", "4i", 0, 0.5, 0.1656], ["Ga", "1a", 0, 0, 0]], "relaxed_in": "r²SCAN", "before_relaxation": {"source": "a calculated one from the Alexandria database", "space_group": "P4/mmm", "cell": {"a": 3.576, "c": 10.674}, "sites": [["Mn", "2g", 0, 0, 0.3331], ["Ni", "1c", 0.5, 0.5, 0], ["Ni", "2e", 0, 0.5, 0.5], ["Ni", "2h", 0.5, 0.5, 0.333], ["Ni", "4i", 0, 0.5, 0.1675], ["Ga", "1a", 0, 0, 0]]}}, "notes_on_the_results": {"notes": ["The relaxed crystal is itself among the listed phases, one from Alexandria."]}, "run_times": {"relaxation_and_ground_state": ["The learned potential PET-OMat, first guess at the structure, which DFT may not use (12 atoms): 9 s on 4 vCPUs (AMD EPYC).", "r²SCAN single point, 4 runs (12 atoms, spin-polarised): from 14 s (100 k-points) to 29 s (256 k-points, light settings) on 4 vCPUs (AMD EPYC), summing to 88 s.", "r²SCAN single point, 12 runs (spin-polarised): from 12 s (12 atoms, 726 k-points) to 55 s (24 atoms, 392 k-points) on 16 vCPUs (AMD EPYC), summing to 4.7 min.", "r²SCAN relaxation, 2 runs (spin-polarised): 13 s (12 atoms, 288 k-points, 5 steps) and 29 s (24 atoms, 144 k-points, 4 steps) on 16 vCPUs (AMD EPYC).", "r²SCAN single point (24 atoms, 128 k-points, spin-polarised, light settings): 45 s on 16 vCPUs (AMD EPYC).", "r²SCAN single point with band energies (12 atoms, 726 k-points, bands at 164 k-points, spin-polarised): 24 s on 16 vCPUs (AMD EPYC).", "Together these used 1.9 vCPU-hours."]}}